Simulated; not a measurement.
{"formula": "SbSe2", "space_group": "C2/m", "property": "quasiparticle band gap", "method": {"name": "G₀W₀ from r²SCAN, without phonons or spin–orbit coupling, but for the values that name the coupling", "program": "dft", "known_error": "In our tests on 16 semiconductors with heavy atoms, none an oxide, G₀W₀ from r²SCAN missed the measured band gap by 0.2 eV on average without spin–orbit coupling, and by 0.13 with it."}, "notes": ["For the gap with spin–orbit coupling, each band edge is moved as the coupling moves it in r²SCAN.", "The DFT code gives the quasiparticle levels, and our own scripts extrapolate them in plane waves and k-points and interpolate them onto a denser mesh of k-points.", "Coordinates of k are in the reciprocal axes of the conventional cell."], "caution": "The crystal's structure or ground state is in some doubt; see the notes after the results.", "values": {"band_gap_eV": 1.36, "gap_type": "indirect", "valence_top_at": "near k = (0.95, 0.13, −0.17)", "conduction_bottom_at": "near k = (0.86, 0, −0.33)", "least_direct_gap_eV": 1.44, "least_direct_gap_at": "near k = (0.89, 0, −0.38)", "numerical_error_eV": 0.07, "quasiparticle_weight_at_valence_top": 0.75, "quasiparticle_weight_at_conduction_bottom": 0.78, "gap_between_the_same_states_in_r²SCAN_eV": 0.94, "gap_between_the_same_states_with_bare_exchange_eV": 5.6, "band_gap_with_spin_orbit_eV": 1.29, "gap_type_with_spin_orbit": "indirect, but nearly direct", "least_direct_gap_with_spin_orbit_eV": 1.34}, "structure": {"cell": {"a": 11.287, "b": 4.031, "c": 7.951, "beta": 109.73}, "sites": [["Sb", "4i", 0.1056, 0, 0.3264], ["Se", "4i", 0.3463, 0, 0.3961], ["Se", "4i", 0.389, 0, 0.927]], "relaxed_in": "r²SCAN+rVV10", "starting_structure": "a calculated one from the Alexandria database"}, "ground_state": {"method": "r²SCAN+rVV10", "program": "dft", "energy_above_hull_meV_per_atom": 10, "band_gap_eV": 0.91, "band_gap_with_spin_orbit_eV": 0.84, "magnetic_order": "none"}, "notes_on_the_results": {"notes": ["G₀W₀ starts from r²SCAN without rVV10, whose gap on this structure is 0.93 eV.", "At their nearest, the two edges' k-points lie 0.26 Å⁻¹ apart.", "On 81 k-points, with the screening and the empty bands cut off at 100 eV, G₀W₀'s gap is an unconverged 1.22 eV. Extrapolating the mesh, from 48 and 81 points, changes that by +0.02 eV. Extrapolating the basis, by runs with harder PAW files and cutoffs of up to 260 eV on a coarser mesh, and by a remainder that is fitted to higher cutoffs in small cells, changes it by +0.12 eV. An edge lies between the mesh's points, where the correction is interpolated. The numerical error is about ±0.07 eV, mostly from the basis.", "The remaining notes are on the crystal's structure and ground state.", "The crystal lies 10 meV per atom above another structure of this formula, one built by analogy with a form of BiSe₂, in space group C2/m too but with its atoms arranged differently."]}, "run_times": {"this_property": ["G₀W₀@r²SCAN quasiparticle energies with their ground state, 2 runs (6 atoms, 434 bands, 100 eV screening cutoff): 14 s (48 k-points) and 22 s (81 k-points) on 16 vCPUs (AMD EPYC).", "G₀W₀@r²SCAN quasiparticle energies with their ground state, 4 runs (6 atoms, 3 k-points): from 8 s (434 bands, 100 eV screening cutoff) to 33 s (1,674 bands, 260 eV screening cutoff) on 4 vCPUs (AMD EPYC), summing to 66 s.", "r²SCAN+rVV10 single point with band energies, 2 runs (6 atoms, 60 k-points): 6 s (bands at 5 k-points) and 8 s (bands at 33 k-points) on 4 vCPUs (AMD EPYC).", "r²SCAN single point, 2 runs (6 atoms): 6 s (60 k-points) and 11 s (240 k-points) on 4 vCPUs (AMD EPYC).", "r²SCAN single point with band energies, 5 runs (6 atoms, 60 k-points): from 6 s (bands at 11 k-points) to 11 s (bands at 114 k-points) on 4 vCPUs (AMD EPYC), summing to 42 s.", "r²SCAN+SOC single point with band energies (6 atoms, 60 k-points, with a search for the band edges over many further k-points): 17 s on 16 vCPUs (AMD EPYC).", "r²SCAN single point with band energies (6 atoms, 60 k-points, bands at 5 k-points): 6 s on 4 vCPUs (AMD EPYC).", "Together these used 24 vCPU-minutes."]}}